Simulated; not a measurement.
{"formula": "K3Al2P3", "space_group": "P2_1/m", "property": "relaxed structure and formation energy", "method": {"name": "r²SCAN+rVV10", "program": "dft"}, "notes": ["A learned potential took the relaxation's first steps, and DFT finished it. No distortion of lower symmetry was looked for, except any that an order of spins or orbitals brings, so the crystal may be unstable against one.", "The hull is built from a list of measured and predicted phases of these elements, in the same method. Most of those were relaxed by a learned potential and then loosely by DFT, which in a few left the potential's cell as it was.", "A label such as K1 counts that element's sites, in the structure's order.", "The formation energy is relative to bcc K, fcc Al and black P (measured enthalpies usually start from red P or else from white P, which lies higher).", "Our list of phases has no other structure of this formula, so none was compared.", "The gap in r²SCAN+rVV10 is typically 20 to 30% too narrow, by our tests."], "structure": {"cell": {"a": 7.318, "b": 5.777, "c": 10.151, "beta": 110.19}, "sites": [["K", "2e", 0.0236, 0.25, 0.1474], ["K", "2e", 0.3633, 0.25, 0.9336], ["K", "2e", 0.9528, 0.25, 0.5833], ["Al", "4f", 0.4789, 0, 0.3435], ["P", "2e", 0.3168, 0.25, 0.467], ["P", "2e", 0.6644, 0.25, 0.2585], ["P", "2e", 0.7425, 0.25, 0.8182]], "relaxed_in": "r²SCAN+rVV10", "before_relaxation": {"source": "a calculated one from the Open Quantum Materials Database", "space_group": "P2_1/m", "cell": {"a": 7.411, "b": 5.891, "c": 10.251, "beta": 110.27}, "sites": [["K", "2e", 0.0201, 0.25, 0.1486], ["K", "2e", 0.3708, 0.25, 0.9237], ["K", "2e", 0.9383, 0.25, 0.5733], ["Al", "4f", 0.4723, 0, 0.3437], ["P", "2e", 0.3183, 0.25, 0.471], ["P", "2e", 0.6483, 0.25, 0.2534], ["P", "2e", 0.7489, 0.25, 0.8133]]}}, "values": {"formation_energy_eV_per_atom": -0.735, "energy_above_hull_meV_per_atom": 0, "cohesive_energy_eV_per_atom": 3.35, "band_gap_eV": 2.14, "gap_is_direct": false, "least_direct_gap_eV": 2.16, "density_g_per_cm3": 2.18, "volume_Å3_per_atom": 25.17, "magnetic_order": "none", "dimensions_of_bonding": 3, "is_polar": false, "nearest_neighbours_Å": {"Al–P": 2.34, "K–P": 3.2}, "neighbours": {"K1": "5 P at 3.20 to 3.31 Å [distorted KP₅ trigonal bipyramid]", "K2": "4 P (1 at 3.27, 1 at 3.36 and 2 at 3.45 Å) [KP₄, all to one side, with angles of 72, 90, 114 and 117°; 2 more P at 4.08 Å]", "K3": "7 P (5 at 3.24 to 3.44 and 2 at 3.96 Å), 5 K (2 at 3.53, 1 at 3.78 and 2 at 3.94 Å) and 4 Al at 3.77 Å [1 more P at 4.39 Å]", "Al": "4 P at 2.34 to 2.47 Å and 2 Al at 2.89 Å [AlP₄ tetrahedron, angles 102 to 118°]", "P1": "4 Al (2 at 2.46 and 2 at 2.47 Å) and 4 K (1 at 3.21, 1 at 3.26 and 2 at 3.44 Å)", "P2": "2 Al at 2.34 Å (76° apart) and 7 K (5 at 3.20 to 3.45 and 2 at 3.96 Å)", "P3": "2 Al at 2.36 Å (75° apart) and 5 K at 3.25 to 3.36 Å"}, "shortest_distances_of_other_pairs_Å": {"K–K": 3.51, "K–Al": 3.55}, "lowest_mixture_of_other_formulas": [{"formula": "K3AlP2", "space_group": "P-1", "share_of_atoms": 0.75, "formation_energy_eV_per_atom": -0.635, "structure_is_from": "the Materials Project"}, {"formula": "AlP", "space_group": "F-43m", "share_of_atoms": 0.25, "formation_energy_eV_per_atom": -0.729, "structure_is_from": "the Materials Project"}], "energy_above_that_mixture_meV_per_atom": -76}, "notes_on_the_results": {"notes": ["Through its 4 P, Al shares edges with 3 Al, and corners with 2 Al (Al–P–Al 118°). That count leaves out K.", "The relaxed crystal is itself among the listed phases, one built by analogy with a form of K₃Al₂As₃.", "No moments survive from a start with parallel spins.", "The band gap is indirect, from Γ to the zone-boundary point k = (0.5, 0, 0). The least direct gap lies at a point near k = (0.09, 0, −0.02). Here k is in the reciprocal axes of the conventional cell."], "on_the_method": {"known_error": "On compounds with a large volume per atom in our tests, it missed measured formation enthalpies by 0.06 eV per atom and volumes by 1.7% on average. Its competing phases and elements may have used any of our builds. Put on one zero, their energies agreed within 0.13 meV per atom in nine of ten, but about one magnetic run in fifty ended in another state."}}, "run_times": {"relaxation_and_ground_state": ["The learned potential PET-MAD, first guess at the structure, which DFT may not use (16 atoms): 9 s on 4 vCPUs (Intel Xeon).", "r²SCAN+rVV10 single point (16 atoms, 24 k-points, spin-polarised): 15 s on 4 vCPUs (Intel Xeon).", "r²SCAN+rVV10 single point (16 atoms, 96 k-points): 4 s on 16 vCPUs (AMD EPYC).", "r²SCAN+rVV10 relaxation (16 atoms, 24 k-points, 5 steps): 5 s on 16 vCPUs (AMD EPYC).", "r²SCAN+rVV10 single point with band energies, 3 runs (16 atoms, 24 k-points): from 3 s (bands at 22 k-points) to 4 s (bands at 70 k-points) on 16 vCPUs (AMD EPYC), summing to 10 s.", "Together these used 6.7 vCPU-minutes."]}}